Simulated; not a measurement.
{"material": "Fd-3m TiW(111) [bcc (111)] on C2/m TaAs₂(100)", "family": "joints between two conductors", "design": {"substrate": "TaAs2", "film": "TiW", "fit": 1}, "method": "One abrupt interface between two stoichiometric slabs in vacuum, at 0 K, with the film strained to the substrate. Indices are on the axes of each space group's standard setting. Each crystal was relaxed beforehand in r²SCAN+rVV10 in VASP. The learned potential PET-MAD ranked its faces and endings, and with D3 chose the arrangement, and but for magnetic metals and some other magnets set the film's thinning and inner displacements and each slab's far face, which DFT holds as they are. r²SCAN+rVV10 in our DFT code (PAW, 480 eV, dipole correction) relaxed up to 6 Å on each side of the interface, and the same atoms of each slab alone, for up to three pairs of endings. The values are those of the pair with the highest work of separation less the cost of its two cuts, which is the potential's less what the bare slabs gain in DFT.", "check_against_measurements": {"summary": "The works were compared with published values for 30 pairs. The 6 pairs of solid elements, whose values rest on estimated surface energies, were 0.27 J/m² off (root mean square), but the 24 of a metal on a carbide, nitride or boride, mostly measured as liquid drops and then raised by 28% (the median by which the solid metals' calculated surface energies exceed their liquids' measured surface tensions), were 1.3 J/m² too high on average, and their differences hardly beat predicting none (1.15 against 1.26 J/m²). The work functions of 41 faces, nearly all of elements, were 0.31 eV off, and 0.11 eV too low on average. Works between other compounds, and the distance, are unchecked. About a fifth of the library was added after this comparison: most of its magnets, ordered alloys and semimetals, every crystal of over 24 atoms, and those with Pr, Nd or a noble gas.", "properties": {"work of separation": {"bar": "missed, with an error in a change of 1.18 J/m², against a bar of 0.45 and 1.44 for predicting no change", "least_change_taken_as_resolved": "1.45 J/m²"}, "contact potential": {"bar": "missed, with an error in a change of 0.41 eV, against a bar of 0.30 and 0.82 for predicting no change", "least_change_taken_as_resolved": "0.45 eV"}}}, "warnings": ["Under this face, TiW's ordered cell has planes with unlike shares of Ti and W, where a random alloy's are alike. So its bare levels and the values belong to this ordering and ending, and needn't be the alloy's.", "TiW is a small ordered cell, which stands for a crystal whose mixed atoms are usually disordered.", "Nothing tests how far the two crystals would react in time, or whether this interface could be grown. Other faces, endings or oxygen contents can give very different values."], "caution": "Some of these results are doubtful; see the notes after them.", "substrate": {"formula": "TaAs2", "space_group": "C2/m", "lattice_lengths_A": [9.348, 3.406, 7.78], "face": "(100)", "cells_in_the_ending": 1, "outer_planes_before_relaxing": "As, TaAs at 0.4 Å, TaAs at 2.1 Å, As at 2.5 Å", "on_the_relaxed_bare_face": "each element's outermost atom lies at a depth of 0.0 Å for As and 0.7 Å for Ta", "bare_work_function_eV": 4.98}, "film": {"formula": "TiW", "space_group": "Fd-3m", "lattice_lengths_A": [6.341, 6.341, 6.341], "face": "(111)", "cells_in_the_ending": 1, "outer_planes_before_relaxing": "Ti, Ti at 0.9 Å, W at 1.8 Å, W at 2.7 Å", "on_the_relaxed_bare_face": "each element's outermost atom lies at a depth of 0.0 Å for Ti and 1.6 Å for W", "note": "The lattice lengths are the unstrained crystal's, and the bare levels the strained film's.", "bare_work_function_eV": 3.45}, "fit": "6 cells of TiW(111) on 4 of TaAs₂(100), with [1-21] along [001], in 106.0 Å² and 168 atoms; the film is strained by +1.3% and +0.2% in the plane and −0.8% along its normal", "values": {"work_of_separation_J_per_m2": 4.08, "shortest_distance_across_A": 2.48, "contact_potential_eV": -1.53}, "standard_errors": {}, "definitions": {"work_of_separation_J_per_m2": "The energy to part the interface into two relaxed slabs, with the film still strained.", "shortest_distance_across_A": "The shortest distance between an atom of the substrate and one of the film.", "contact_potential_eV": "The film's work function less the substrate's, on the bare faces that join."}, "search": ["the learned potential PET-MAD, with D3's dispersion, relaxed 48 placings of 3 pairs of endings, and has a work of separation of 4.60 J/m² for this one", "TaAs₂ ends, before relaxing and in one cell of its face, in As, TaAs at 0.4 Å, TaAs at 2.1 Å, As at 2.5 Å", "TiW ends, before relaxing and in one cell of its face, in Ti, Ti at 0.9 Å, W at 1.8 Å, W at 2.7 Å", "TiW's indices are on its ordered cell's axes, and its (111) is the (111) face of its parent bcc"], "other_endings": ["in the same DFT with TiW ending in Ti, W at 0.9 Å, W at 1.8 Å, Ti at 2.7 Å, which ranks 0.37 J/m² behind: contact potential −1.72 eV and work of separation 3.67 J/m², with a bare work function of 3.26 eV for TiW and Ti–As nearest across (its joined cell's furthest atom, of As, moved 1.24 Å; less sure, for a rearranged joined cell)", "in the same DFT with TiW ending in W, W at 0.9 Å, Ti at 1.8 Å, Ti at 2.7 Å, which ranks 0.52 J/m² behind: contact potential −0.50 eV and work of separation 3.73 J/m², with a bare work function of 4.48 eV for TiW and W–As nearest across (its joined cell's furthest atom, of As, moved 1.15 Å)"], "bonding": "shortest distance across 2.48 Å (Ti–As, the film's atom first); contacts within 1.17 times their covalent radii and 0.7 Å of both atoms' shortest: Ti–As 33.0 per nm² at 2.48–3.08 Å, W–As 4.7 per nm² at 2.56–2.64 Å, Ti–Ta 15.1 per nm² at 2.67–3.25 Å", "structure": {"cell_A": [[0.0, 7.78, 0.0], [-13.624, 0.0, 0.0], [0.0, 0.0, 38.4]], "symbols": "As As Ta Ta As As As As Ta Ta As As As As Ta Ta As As As As Ta Ta As As As As Ta Ta As As As As Ta Ta As As As As Ta Ta As As As As Ta Ta As As As As Ta Ta As As As As Ta Ta As As As As Ta Ta As As As As Ta Ta As As W W Ti Ti W W Ti Ti W W Ti Ti W W Ti Ti W W Ti Ti W W Ti Ti W W Ti Ti W W Ti Ti W W Ti Ti W W Ti Ti W W Ti Ti W W Ti Ti W W Ti Ti W W Ti Ti W W Ti Ti W W Ti Ti W W Ti Ti W W Ti Ti W W Ti Ti W W Ti Ti W W Ti Ti W W Ti Ti W W Ti Ti W W Ti Ti", "substrate_atoms": 72, "positions_from_the_learned_potential_A": [[-6.81, 5.87, 6.56], [-8.51, 2.58, 6.84], [-8.51, 7.7, 7.14], [-10.22, 3.84, 8.47], [-6.81, 1.18, 8.67], [-8.51, 5.9, 9.06], [-8.51, 3.36, 10.54], [-6.81, 0.31, 10.97], [-6.81, 5.42, 11.09], [-8.52, 1.51, 12.57], [-8.51, 6.63, 12.66], [-6.8, 3.56, 13.04], [-6.75, 1.05, 14.57], [-8.51, 5.6, 14.82], [-8.51, 3.03, 15.11], [-10.11, 6.86, 16.32], [-6.86, 4.13, 16.89], [-8.51, 0.98, 16.94], [-3.4, 5.87, 6.56], [-5.1, 2.58, 6.84], [-5.11, 7.7, 7.14], [-6.81, 3.84, 8.47], [-3.4, 1.18, 8.67], [-5.11, 5.9, 9.06], [-5.11, 3.36, 10.54], [-3.4, 0.31, 10.97], [-3.4, 5.42, 11.09], [-5.07, 1.53, 12.58], [-5.1, 6.65, 12.69], [-3.39, 3.6, 13.11], [-3.42, 1.09, 14.77], [-5.11, 5.72, 14.88], [-5.15, 3.16, 15.11], [-6.92, 6.87, 16.32], [-3.89, 4.54, 17.87], [-5.56, 0.64, 17.93], [-13.62, 5.87, 6.56], [-1.7, 2.58, 6.84], [-1.7, 7.7, 7.14], [-3.4, 3.84, 8.47], [-13.62, 1.18, 8.67], [-1.7, 5.9, 9.06], [-1.7, 3.36, 10.54], [-13.62, 0.31, 10.97], [-13.62, 5.42, 11.09], [-1.7, 1.51, 12.64], [-1.7, 6.61, 12.82], [-0.02, 3.6, 13.11], [-13.61, 1.09, 14.77], [-1.71, 5.79, 15.36], [-1.7, 3.19, 15.13], [-3.76, 6.94, 16.66], [-13.15, 4.54, 17.87], [-1.7, 0.41, 17.98], [-10.21, 5.87, 6.56], [-11.92, 2.58, 6.84], [-11.92, 7.7, 7.14], [-13.62, 3.84, 8.47], [-10.22, 1.18, 8.67], [-11.92, 5.9, 9.06], [-11.92, 3.36, 10.54], [-10.22, 0.31, 10.97], [-10.22, 5.42, 11.09], [-11.96, 1.53, 12.58], [-11.93, 6.65, 12.69], [-10.23, 3.56, 13.04], [-10.28, 1.05, 14.57], [-11.91, 5.73, 14.88], [-11.89, 3.16, 15.11], [-13.27, 6.93, 16.66], [-10.17, 4.12, 16.89], [-11.47, 0.64, 17.93], [-8.52, 1.96, 31.84], [-10.79, 0.67, 31.14], [-8.52, 7.15, 30.46], [-8.52, 1.96, 29.39], [-10.79, 0.67, 28.5], [-8.52, 7.15, 27.6], [-8.52, 1.96, 26.7], [-10.79, 0.67, 25.79], [-8.52, 7.15, 24.89], [-8.52, 1.96, 23.98], [-10.79, 0.69, 23.11], [-8.52, 7.19, 22.08], [-8.52, 1.99, 21.18], [-10.81, 0.67, 20.43], [-8.52, 7.35, 19.15], [-8.51, 2.92, 18.51], [-13.06, 1.96, 31.84], [-1.7, 0.67, 31.14], [-13.06, 7.15, 30.46], [-13.06, 1.96, 29.39], [-1.71, 0.67, 28.5], [-13.06, 7.15, 27.6], [-13.06, 1.96, 26.7], [-1.71, 0.67, 25.79], [-13.06, 7.15, 24.89], [-13.06, 1.96, 23.98], [-1.71, 0.67, 23.15], [-13.06, 7.15, 22.17], [-13.06, 1.96, 21.29], [-1.71, 0.69, 20.52], [-13.2, 7.19, 19.5], [-13.58, 2.03, 17.16], [-10.79, 5.85, 31.84], [-13.06, 4.56, 31.14], [-10.79, 3.26, 30.46], [-10.79, 5.85, 29.39], [-13.06, 4.56, 28.5], [-10.79, 3.26, 27.6], [-10.79, 5.85, 26.7], [-13.06, 4.56, 25.79], [-10.79, 3.26, 24.89], [-10.79, 5.85, 23.98], [-13.06, 4.54, 23.12], [-10.79, 3.26, 22.06], [-10.83, 5.87, 21.27], [-13.12, 4.54, 20.46], [-11.2, 3.06, 19.17], [-10.89, 5.85, 18.66], [-3.98, 1.96, 31.84], [-6.25, 0.67, 31.14], [-3.98, 7.15, 30.46], [-3.98, 1.96, 29.39], [-6.25, 0.67, 28.5], [-3.98, 7.15, 27.6], [-3.98, 1.96, 26.7], [-6.25, 0.67, 25.79], [-3.98, 7.15, 24.89], [-3.98, 1.96, 23.98], [-6.25, 0.69, 23.1], [-3.98, 7.15, 22.17], [-3.97, 1.96, 21.29], [-6.23, 0.67, 20.42], [-3.83, 7.2, 19.5], [-3.44, 2.04, 17.16], [-1.71, 5.85, 31.84], [-3.98, 4.56, 31.14], [-1.71, 3.26, 30.46], [-1.71, 5.85, 29.39], [-3.98, 4.56, 28.5], [-1.71, 3.26, 27.6], [-1.71, 5.85, 26.7], [-3.98, 4.56, 25.79], [-1.71, 3.26, 24.89], [-1.71, 5.85, 23.98], [-3.98, 4.54, 23.12], [-1.71, 3.26, 22.13], [-1.71, 5.84, 21.28], [-3.91, 4.54, 20.46], [-1.71, 3.14, 19.25], [-1.7, 5.7, 18.46], [-6.25, 5.85, 31.84], [-8.52, 4.56, 31.14], [-6.25, 3.26, 30.46], [-6.25, 5.85, 29.39], [-8.52, 4.56, 28.5], [-6.25, 3.26, 27.6], [-6.25, 5.85, 26.7], [-8.52, 4.56, 25.79], [-6.25, 3.26, 24.89], [-6.25, 5.85, 23.98], [-8.52, 4.56, 23.05], [-6.25, 3.26, 22.06], [-6.21, 5.87, 21.27], [-8.52, 4.68, 20.46], [-5.84, 3.06, 19.16], [-6.14, 5.86, 18.66]], "relaxed_positions_A": [[-6.81, 5.87, 6.56], [-8.51, 2.58, 6.84], [-8.51, 7.7, 7.14], [-10.22, 3.84, 8.47], [-6.81, 1.18, 8.67], [-8.51, 5.9, 9.06], [-8.51, 3.36, 10.54], [-6.81, 0.31, 10.97], [-6.81, 5.42, 11.09], [-8.51, 1.53, 12.6], [-8.51, 6.64, 12.66], [-6.81, 3.58, 13.07], [-6.77, 1.08, 14.61], [-8.51, 5.63, 14.8], [-8.51, 3.08, 15.14], [-10.1, 6.84, 16.35], [-6.87, 4.11, 16.96], [-8.51, 0.99, 16.95], [-3.4, 5.87, 6.56], [-5.1, 2.58, 6.84], [-5.11, 7.7, 7.14], [-6.81, 3.84, 8.47], [-3.4, 1.18, 8.67], [-5.11, 5.9, 9.06], [-5.11, 3.36, 10.54], [-3.4, 0.31, 10.97], [-3.4, 5.42, 11.09], [-5.09, 1.56, 12.61], [-5.1, 6.66, 12.68], [-3.39, 3.61, 13.13], [-3.42, 1.1, 14.78], [-5.14, 5.73, 14.88], [-5.17, 3.18, 15.17], [-6.92, 6.84, 16.34], [-3.89, 4.48, 17.79], [-5.57, 0.62, 17.94], [-13.62, 5.87, 6.56], [-1.7, 2.58, 6.84], [-1.7, 7.7, 7.14], [-3.4, 3.84, 8.47], [-13.62, 1.18, 8.67], [-1.7, 5.9, 9.06], [-1.7, 3.36, 10.54], [-13.62, 0.31, 10.97], [-13.62, 5.42, 11.09], [-1.7, 1.53, 12.67], [-1.7, 6.6, 12.81], [-0.01, 3.61, 13.13], [-13.6, 1.1, 14.78], [-1.7, 5.82, 15.37], [-1.7, 3.21, 15.17], [-3.78, 6.92, 16.65], [-13.14, 4.48, 17.79], [-1.7, 0.34, 17.98], [-10.21, 5.87, 6.56], [-11.92, 2.58, 6.84], [-11.92, 7.7, 7.14], [-13.62, 3.84, 8.47], [-10.22, 1.18, 8.67], [-11.92, 5.9, 9.06], [-11.92, 3.36, 10.54], [-10.22, 0.31, 10.97], [-10.22, 5.42, 11.09], [-11.94, 1.56, 12.61], [-11.93, 6.66, 12.68], [-10.21, 3.58, 13.07], [-10.26, 1.08, 14.61], [-11.88, 5.73, 14.88], [-11.86, 3.17, 15.17], [-13.25, 6.92, 16.65], [-10.16, 4.11, 16.96], [-11.46, 0.62, 17.94], [-8.51, 1.95, 31.84], [-10.78, 0.66, 31.13], [-8.51, 7.14, 30.46], [-8.52, 1.95, 29.38], [-10.79, 0.66, 28.49], [-8.52, 7.14, 27.59], [-8.52, 1.95, 26.69], [-10.79, 0.66, 25.79], [-8.52, 7.14, 24.88], [-8.52, 1.95, 23.97], [-10.8, 0.68, 23.1], [-8.52, 7.13, 22.09], [-8.52, 1.93, 21.22], [-10.78, 0.64, 20.44], [-8.52, 7.32, 19.14], [-8.51, 2.82, 18.61], [-13.06, 1.95, 31.84], [-1.7, 0.66, 31.13], [-13.05, 7.14, 30.46], [-13.06, 1.95, 29.38], [-1.7, 0.66, 28.49], [-13.06, 7.14, 27.59], [-13.06, 1.95, 26.69], [-1.7, 0.66, 25.79], [-13.06, 7.14, 24.88], [-13.06, 1.95, 23.97], [-1.7, 0.67, 23.14], [-13.07, 7.12, 22.19], [-13.08, 1.96, 21.27], [-1.7, 0.7, 20.51], [-13.22, 7.24, 19.5], [-13.6, 1.99, 17.18], [-10.79, 5.84, 31.84], [-13.05, 4.55, 31.13], [-10.78, 3.25, 30.46], [-10.79, 5.84, 29.38], [-13.06, 4.55, 28.49], [-10.79, 3.25, 27.59], [-10.79, 5.84, 26.69], [-13.06, 4.55, 25.79], [-10.79, 3.25, 24.88], [-10.79, 5.84, 23.97], [-13.06, 4.52, 23.08], [-10.78, 3.24, 22.03], [-10.84, 5.87, 21.27], [-13.13, 4.55, 20.43], [-11.25, 3.01, 19.11], [-10.96, 5.87, 18.68], [-3.97, 1.95, 31.84], [-6.24, 0.66, 31.13], [-3.97, 7.14, 30.46], [-3.97, 1.95, 29.38], [-6.25, 0.66, 28.49], [-3.98, 7.14, 27.59], [-3.98, 1.95, 26.69], [-6.25, 0.66, 25.79], [-3.98, 7.14, 24.88], [-3.98, 1.95, 23.97], [-6.24, 0.68, 23.1], [-3.96, 7.12, 22.19], [-3.95, 1.96, 21.27], [-6.26, 0.64, 20.44], [-3.81, 7.24, 19.5], [-3.43, 1.99, 17.18], [-1.7, 5.84, 31.84], [-3.97, 4.55, 31.13], [-1.7, 3.25, 30.46], [-1.7, 5.84, 29.38], [-3.98, 4.55, 28.49], [-1.7, 3.25, 27.59], [-1.7, 5.84, 26.69], [-3.98, 4.55, 25.79], [-1.7, 3.25, 24.88], [-1.7, 5.84, 23.97], [-3.98, 4.52, 23.08], [-1.7, 3.27, 22.14], [-1.7, 5.82, 21.28], [-3.9, 4.55, 20.43], [-1.7, 3.12, 19.31], [-1.7, 5.61, 18.37], [-6.24, 5.84, 31.84], [-8.51, 4.55, 31.13], [-6.24, 3.25, 30.46], [-6.24, 5.84, 29.38], [-8.52, 4.55, 28.49], [-6.25, 3.25, 27.59], [-6.25, 5.84, 26.69], [-8.52, 4.55, 25.79], [-6.25, 3.25, 24.88], [-6.25, 5.84, 23.97], [-8.52, 4.53, 23.02], [-6.25, 3.24, 22.03], [-6.2, 5.87, 21.27], [-8.52, 4.68, 20.53], [-5.78, 3.01, 19.11], [-6.07, 5.87, 18.68]], "largest_force_eV_per_A": 0.045}, "notes_on_the_results": {"warnings": ["TaAs₂ has few states at its Fermi level, which its faces, strain or doping can therefore move, and it's calculated without spin–orbit coupling.", "The joined cell has rearranged, moving an atom of As in TaAs₂ by 1.2 Å and an atom of Ti in TiW by 1.4 Å, and another search could end elsewhere."]}, "run_times": ["structure search with the learned potential PET-MAD and D3 (168 atoms): 249 s on 16 vCPUs (AMD EPYC).", "r²SCAN+rVV10 relaxation of a slab in our DFT code, 7 runs (72 to 168 atoms): 93 to 703 s each on 16 vCPUs (AMD EPYC, Intel Xeon).", "r²SCAN+rVV10 single point of a slab in our DFT code, 3 runs (168 atoms): 247 to 530 s each on 60 vCPUs (Intel Xeon).", "r²SCAN+rVV10 single point of a slab in our DFT code, 4 runs (72 to 96 atoms): 62 to 352 s each on 16 vCPUs (AMD EPYC, Intel Xeon)."]}